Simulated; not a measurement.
{"formula": "C26H18Mn4N20O10", "space_group": "P-1", "property": "relaxed structure and formation energy", "method": {"name": "r²SCAN+rVV10", "program": "dft", "known_error": "On molecular and organic crystals with hydrogen in our tests, none with a Hubbard U, it put 14 formation energies 0.1 eV per atom below their measured enthalpies, and made volumes 5% too small, on average. Its competing phases and elements may have used any of our builds. Put on one zero, their energies agreed within 0.13 meV per atom in nine of ten, but about one magnetic run in fifty ended in another state."}, "notes": ["The hull is built from a list of measured and predicted phases of these elements, in the same method. Most of those were relaxed by a learned potential and then loosely by DFT, which in a few left the potential's cell as it was.", "The formula unit of a net moment is Mn₂C₁₃O₅N₁₀H₉.", "In our tests the cohesive energies of 22 transition metals missed by 0.4 eV per atom on average, and a compound carries its elements' errors in proportion.", "The states at the Fermi level are averaged over about 0.1 eV.", "The formation energy leaves out zero-point energy, which matters with so much hydrogen.", "An organic compound can lie far above the hull and still keep, since its bonds change only over high barriers.", "The groups are judged by their atoms' distances, and leave out bonds to metals.", "A label such as Mn1 counts that element's sites, in the structure's order.", "The formation energy is relative to antiferromagnetic δ-Mn (lower in r²SCAN+rVV10 than its usual form), graphite, O₂ molecules, N₂ molecules and H₂ molecules.", "Our list of phases has no other structure of this formula, so none was compared.", "r²SCAN makes azides too stable beside N₂. In our tests without dispersion, 11 metal azides all came out below their measured formation enthalpies (Gray and Waddington, 1956, Proc. R. Soc. Lond. A 235, 106), by 0.5 to 1.1 eV for each N₃ group. So an azide can seem stable though the real one would release energy by giving off N₂.", "Without a U, r²SCAN+rVV10 can turn an insulating salt or complex with moments into a metal.", "r²SCAN+rVV10 can give a metal moments that are too large, or that the real one lacks, and can choose the wrong order."], "caution": "Some of these results are doubtful; see the notes after them.", "structure": {"cell": {"a": 8.005, "b": 10.018, "c": 10.733, "alpha": 102.69, "beta": 97.82, "gamma": 104.32}, "sites": [["Mn", "1a", 0, 0, 0], ["Mn", "1e", 0.5, 0.5, 0], ["Mn", "2i", 0.1559, 0.6728, 0.8654], ["C", "2i", 0.0328, 0.8218, 0.421], ["C", "2i", 0.0643, 0.9601, 0.5021], ["C", "2i", 0.1171, 0.2134, 0.2719], ["C", "2i", 0.1563, 0.7488, 0.4279], ["C", "2i", 0.2285, 0.0183, 0.5879], ["C", "2i", 0.2655, 0.3731, 0.4953], ["C", "2i", 0.2701, 0.2723, 0.3849], ["C", "2i", 0.35, 0.944, 0.5888], ["C", "2i", 0.3849, 0.5144, 0.7269], ["C", "2i", 0.4002, 0.4146, 0.6053], ["C", "2i", 0.4138, 0.2182, 0.3816], ["C", "2i", 0.4527, 0.7411, 0.5085], ["C", "2i", 0.4589, 0.6436, 0.3958], ["O", "2i", -0.0129, 0.2619, 0.2764], ["O", "2i", 0.1293, 0.1131, 0.1819], ["O", "2i", 0.2406, 0.5444, 0.7234], ["O", "2i", 0.3914, 0.8489, 0.8722], ["O", "2i", 0.4879, 0.4411, 0.1764], ["N", "2i", 0.0894, 0.4974, 0.1525], ["N", "2i", 0.0947, 0.8229, 0.0295], ["N", "2i", 0.1794, 0.5375, 0.0841], ["N", "2i", 0.1987, 0.8461, 0.1294], ["N", "2i", 0.2615, 0.083, 0.9421], ["N", "2i", 0.2737, 0.5819, 0.0171], ["N", "2i", 0.2904, 0.1905, 0.9096], ["N", "2i", 0.2991, 0.8647, 0.2234], ["N", "2i", 0.3152, 0.8097, 0.5099], ["N", "2i", 0.3175, 0.296, 0.8769], ["H", "2i", 0.0879, 0.2324, 0.6503], ["H", "2i", 0.1321, 0.6417, 0.3674], ["H", "2i", 0.1548, 0.4167, 0.4974], ["H", "2i", 0.267, 0.1248, 0.6529], ["H", "2i", 0.3597, 0.6144, 0.3078], ["H", "2i", 0.361, 0.9393, 0.8946], ["H", "2i", 0.4175, 0.1448, 0.2926], ["H", "2i", 0.4794, 0.9909, 0.6499], ["H", "2i", 0.5083, 0.8644, 0.923]], "relaxed_in": "r²SCAN+rVV10", "before_relaxation": {"source": "a measured one from the Crystallography Open Database", "space_group": "P-1", "cell": {"a": 8.037, "b": 10.192, "c": 11.154, "alpha": 104.88, "beta": 98.31, "gamma": 103.87}, "sites": [["Mn", "1a", 0, 0, 0], ["Mn", "1e", 0.5, 0.5, 0], ["Mn", "2i", 0.1536, 0.6709, 0.8677], ["C", "2i", 0.0299, 0.8214, 0.4216], ["C", "2i", 0.0649, 0.959, 0.5022], ["C", "2i", 0.133, 0.2294, 0.2708], ["C", "2i", 0.1531, 0.748, 0.4274], ["C", "2i", 0.2293, 0.0186, 0.586], ["C", "2i", 0.2721, 0.3767, 0.498], ["C", "2i", 0.281, 0.2812, 0.3863], ["C", "2i", 0.3506, 0.944, 0.5852], ["C", "2i", 0.3828, 0.5086, 0.7306], ["C", "2i", 0.4026, 0.4134, 0.6089], ["C", "2i", 0.4215, 0.2242, 0.3839], ["C", "2i", 0.4498, 0.7391, 0.5052], ["C", "2i", 0.4587, 0.6465, 0.3923], ["O", "2i", 0.0091, 0.2854, 0.276], ["O", "2i", 0.1452, 0.1332, 0.1809], ["O", "2i", 0.2363, 0.5339, 0.7273], ["O", "2i", 0.3889, 0.8438, 0.8706], ["O", "2i", 0.4905, 0.4468, 0.1746], ["N", "2i", 0.0919, 0.5064, 0.1489], ["N", "2i", 0.1062, 0.8259, 0.0337], ["N", "2i", 0.18, 0.5419, 0.0829], ["N", "2i", 0.2012, 0.8489, 0.135], ["N", "2i", 0.2539, 0.0788, 0.9325], ["N", "2i", 0.2738, 0.583, 0.0169], ["N", "2i", 0.2847, 0.1852, 0.9039], ["N", "2i", 0.2886, 0.8691, 0.2334], ["N", "2i", 0.3133, 0.8102, 0.5068], ["N", "2i", 0.3138, 0.2878, 0.8734], ["H", "2i", 0.0772, 0.2212, 0.6365], ["H", "2i", 0.1256, 0.6546, 0.3762], ["H", "2i", 0.1793, 0.4164, 0.499], ["H", "2i", 0.2565, 0.1093, 0.6427], ["H", "2i", 0.3735, 0.6249, 0.3187], ["H", "2i", 0.382, 0.922, 0.914], ["H", "2i", 0.4297, 0.1622, 0.3091], ["H", "2i", 0.4606, 0.9863, 0.6397], ["H", "2i", 0.483, 0.851, 0.893]]}}, "values": {"formation_energy_eV_per_atom": -0.232, "energy_above_hull_meV_per_atom": 299, "cohesive_energy_eV_per_atom": 5.11, "band_gap_eV": 0.0, "states_at_fermi_level_per_eV_per_atom": 0.12, "unenhanced_sommerfeld_coefficient_mJ_per_K2_per_mol_of_atoms": 0.29, "density_g_per_cm3": 2.06, "volume_Å3_per_atom": 10.22, "magnetic_order": "ferrimagnetic", "kind_of_order_is_decided_in_this_method": false, "net_moment_μB_per_formula_unit": 0.31, "covalent_groups_of_non_metals_per_formula_unit": {"C26H14N2O8": 1, "H2O": 2, "N3": 6}, "dimensions_of_bonding": 3, "is_polar": false, "nearest_neighbours_Å": {"O–H": 0.97, "C–H": 1.08, "N–N": 1.15, "C–O": 1.26, "C–C": 1.36, "C–N": 1.36, "Mn–O": 2.02}, "neighbours": {"Mn1 and Mn2": "2 O at 2.02 to 2.11 Å and 4 N at 2.16 to 2.28 Å [MnO₂N₄ octahedron, angles 85 to 95°; 2 more N at 2.90 to 2.92 Å]", "Mn3": "3 O (1 at 2.07, 1 at 2.09 and 1 at 2.22 Å) and 3 N (1 at 2.21 and 2 at 2.24 Å) [MnO₃N₃ octahedron, angles 86 to 99°; 2 more N at 2.91 to 2.96 Å]", "C1, C5, C6, C11 and C13": "1 H at 1.08 Å and 2 C at 1.36 to 1.41 Å (C–C–C 119 to 121°)", "C2, C7 and C10": "3 C at 1.39 to 1.50 Å", "C3 and C9": "2 O at 1.26 to 1.27 Å (126° apart) and 1 C at 1.50 Å", "C4 and C8": "1 H at 1.08 Å, 1 N at 1.36 Å and 1 C at 1.36 to 1.37 Å (N–C–C 121 to 122°)", "C12": "2 C at 1.39 Å and 1 N at 1.44 Å", "O1, O2, O3 and O5": "1 C at 1.26 to 1.27 Å and 1 Mn at 2.02 to 2.11 Å (C–O–Mn 123 to 139°)", "O4": "2 H at 0.97 and 0.98 Å (107° apart) and 1 Mn at 2.22 Å", "N1, N5 and N10": "1 N at 1.16 to 1.18 Å and 1 Mn at 2.21 to 2.28 Å (N–N–Mn 119 to 138°)", "N2 and N6": "1 N at 1.19 to 1.20 Å and 2 Mn at 2.16 to 2.24 Å", "N3, N4 and N7": "2 N at 1.15 to 1.20 Å (178 to 179° apart)", "N8": "1 N at 1.15 Å", "N9": "3 C (2 at 1.36 and 1 at 1.44 Å)", "H1, H2, H3, H4, H5, H7 and H8": "1 C at 1.08 Å", "H6": "1 O at 0.98 Å, facing 1 N at 1.82 Å (O–H···N 168°)", "H9": "1 O at 0.97 Å, facing 1 N at 2.06 Å (O–H···N 169°)"}, "shortest_distances_of_other_pairs_Å": {"Mn–Mn": 3.85}, "lowest_mixture_of_other_formulas": [{"formula": "NH4CH2O2N", "space_group": "Ibam", "share_of_atoms": 0.329, "formation_energy_eV_per_atom": -0.731, "structure_is_from": "the Materials Project"}, {"formula": "C", "share_of_atoms": 0.278}, {"formula": "N2", "space_group": "P4_2/mnm", "share_of_atoms": 0.145, "formation_energy_eV_per_atom": -0.047, "structure_is_from": "the Materials Project"}, {"formula": "C3H6N6", "space_group": "P2_1/c", "share_of_atoms": 0.128, "formation_energy_eV_per_atom": -0.23}, {"formula": "Mn3O4", "space_group": "I4_1/amd", "share_of_atoms": 0.12, "formation_energy_eV_per_atom": -2.125}], "energy_above_that_mixture_meV_per_atom": 299}, "measured": ["Measured at an unlisted temperature: a = 8.037 Å, b = 10.192 Å, c = 11.154 Å, α = 104.88°, β = 98.31° and γ = 103.87° (Gong et al., Inorganic chemistry, 2015; COD 4344783). The relaxed volume is 4.7% smaller. In the measured cell, the relaxed fractional coordinates put every atom but H within 0.27 Å of its measured place, and every H within 0.36 Å. A measured place of H is often rough, above all where it was found with X-rays, which hardly see H and put it too near the atom that it is bonded to."], "notes_on_the_results": {"notes": ["DFT reaches this structure both by itself and after a learned potential has taken the relaxation's first steps. No distortion of lower symmetry was looked for, except any that an order of spins or orbitals brings, so the crystal may be unstable against one.", "Through their 2 O and 4 N, Mn1 and Mn2 each share corners with 2 Mn (Mn–N–Mn 122 to 123°). Through its 3 O and 3 N, Mn3 shares corners with 2 Mn (Mn–N–Mn 122 to 123°). That count leaves out C.", "The magnetic order is undecided, since the lowest states are too close to rank with confidence.", "Its Fermi level lies about 0.7 eV above a gap of about 0.7 eV, with 8 electrons between them for every 78 atoms, and about 0.3 eV below a gap of about 1.1 eV, with 2 holes between them for every 78 atoms."]}, "run_times": {"relaxation_and_ground_state": ["The learned potential PET-OMat, first guess at the structure, which DFT may not use (78 atoms): 72 s on 4 vCPUs (AMD EPYC).", "r²SCAN+rVV10 single point, 30 runs (spin-polarised): from 27 s (78 atoms, 12 k-points) to 5.6 min (156 atoms, 60 k-points) on 16 vCPUs (AMD EPYC), summing to 52 min.", "r²SCAN+rVV10 relaxation, 6 runs (spin-polarised): from 81 s (78 atoms, 60 k-points, 2 steps) to 15 min (156 atoms, 36 k-points, 11 steps) on 16 vCPUs (AMD EPYC), summing to 31 min.", "r²SCAN+rVV10 single point with band energies, 2 runs (78 atoms, 120 k-points, spin-polarised): 3.6 min (bands at 53 k-points) and 8.0 min (bands at 189 k-points) on 16 vCPUs (AMD EPYC).", "Together these used 25 vCPU-hours."]}}